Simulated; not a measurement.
{"formula": "MnScInTe3", "space_group": "Cmcm", "property": "magnetic ordering temperature, exchange couplings and magnons", "method": {"name": "r²SCAN linear response, with a classical Monte Carlo", "program": "The DFT code and UppASD 6.0.2", "known_error": "On insulators it came within a fifth of the measured ordering temperature for 10 of 16 in our first test, but within a quarter for only 3 of 11 in a second, where it gave 0.5 to 5 times the measured one."}, "notes": ["The spins are turned slightly, with all the electrons free to relax, and the energy is mapped on E = −Σ J e·e over pairs of unit vectors, so a positive J favours parallel spins.", "The response is on a k-mesh of 40 points, with 252 empty bands and a smearing of 0.05 eV.", "The Curie–Weiss temperature is much rougher than an ordering temperature, and can have the wrong sign where couplings compete.", "A coupling's neighbours are the number of such pairs that an atom of its first site has, on average.", "With the same couplings, quantum spins S would have mean-field and Curie–Weiss temperatures (S + 1)/S times as large as these classical ones.", "For Cr, Mn, Fe and Ni, r²SCAN's couplings are about 1.1 to 1.7 times too strong (judging by Alaei et al., arXiv:2504.15764). Classical spins order too low, which partly hides that in the temperature.", "The values leave out spin–orbit coupling.", "The remaining notes are on the crystal's structure and ground state.", "A non-collinear magnetic order, of which none was calculated, may be lower.", "Without a U, the gap in r²SCAN+rVV10 of a compound with moments on an open d shell can be several times too narrow.", "r²SCAN+rVV10 can choose the wrong magnetic order, or give one to a crystal that really has none."], "caution": "Some of these results are doubtful; see the notes after them.", "values": {"neel_temperature_K": 116, "mean_field_temperature_K": 275, "curie_weiss_temperature_K": -368, "model_keeps_the_order": true, "magnon_bandwidth_meV": 35, "fastest_magnon_speed_km_per_s": 22, "mean_spins_with_what_they_induce_μB": {"Mn": 4.83}, "chief_couplings": [{"pair": "Mn–Mn", "distance_Å": 4.2, "neighbours": 2, "spins": "opposed", "J_meV": -18.6}, {"pair": "Mn–Mn", "distance_Å": 5.7, "neighbours": 2, "spins": "parallel", "J_meV": -4.3}, {"pair": "Mn–Mn", "distance_Å": 7.08, "neighbours": 4, "spins": "opposed", "J_meV": -10.2}, {"pair": "Mn–Mn", "distance_Å": 7.74, "neighbours": 4, "spins": "half opposed", "J_meV": -1.2}, {"pair": "Mn–Mn", "distance_Å": 8.63, "neighbours": 4, "spins": "half opposed", "J_meV": -1.4}]}, "structure": {"cell": {"a": 4.205, "b": 14.906, "c": 11.136}, "sites": [["Mn", "4c", 0, 0.4596, 0.25], ["Sc", "4a", 0, 0, 0], ["In", "4c", 0, 0.7565, 0.25], ["Te", "4c", 0, 0.0731, 0.25], ["Te", "8f", 0, 0.365, 0.0474]], "relaxed_in": "r²SCAN+rVV10", "starting_structure": "a calculated one from the Open Quantum Materials Database"}, "ground_state": {"method": "r²SCAN+rVV10", "program": "dft", "energy_above_hull_meV_per_atom": 37, "magnetic_order": "antiferromagnetic"}, "notes_on_the_results": {"notes": ["In this calculation it is an insulator.", "All of one atom's couplings add up to: Mn +71.1 meV. In such a sum each counts as positive where it favours this order. The model fades them out between 7 and 14 Å, and each sum is of the faded ones, though the chief couplings are given whole. In the model, parallel spins lie 83 meV per spin above this order, with the structure held.", "In the model this order is stable against every small turn, so no spiral, canting or other order lies lower.", "In one direction its order has next to no stiffness, since its layers or chains are hardly coupled or since couplings cancel, and a lone layer or chain of such spins never quite orders. So the Monte Carlo's figure is only an estimate: the temperature at which the order spreads across the finite sample that was simulated, or across one of its layers. Whether and where the real crystal orders would depend on its anisotropy and on quantum fluctuations, which are left out.", "The magnons are from linear spin-wave theory without anisotropy. The long waves' speed in the slowest direction couldn't be settled."]}, "run_times": {"this_property": ["r²SCAN single point (24 atoms, 24 k-points, spin-polarised, light settings): 16 s on 16 vCPUs (AMD EPYC).", "r²SCAN single point with exchange couplings (24 atoms, 40 k-points, spin-polarised): 8.3 min on 16 vCPUs (AMD EPYC).", "UppASD, classical Heisenberg Monte Carlo temperature scan with the model's ground state and spin waves (4 spins and 140 couplings per cell, supercells of some thousands of spins): 35 s on 16 vCPUs (Intel Xeon).", "Together these used 2.5 vCPU-hours."]}}